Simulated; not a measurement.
{"formula": "SrZr4(AsO4)6", "space_group": "R-3", "property": "large polarons", "method": {"name": "r²SCAN, by Fröhlich's model and Feynman's solution of it, from the band masses, the Born charges and the vibrations at Γ", "program": "dft", "known_error": "In our tests on six simple semiconductors and halides, the electrons' coupling lay within 20% of the value that follows from measurements in five (listed by Devreese, arXiv:cond-mat/0004497) and was half of it in CuCl (whose measured phonon we took from memory), and holes, edges of d or f bands and compounds of Pb, Bi or Po weren't tested."}, "notes": ["Spin–orbit coupling is left out. Where an edge is made of the levels of As, other than s levels, it can change that carrier's mass severalfold, and the other values change with the mass.", "Masses are in electron masses, at the polar phonons' energy from each band edge, and α is the Fröhlich coupling. The model leaves out short-range forces, which can trap a carrier whatever its α.", "Here k is in the reciprocal vectors of the cell that is given.", "The remaining notes are on the crystal's structure and ground state.", "The gap in r²SCAN is typically 20 to 30% too narrow, by our tests."], "caution": "Some of these results are doubtful; see the notes after them.", "values": {"electron_frohlich_coupling": null, "electron_polaron_binding_meV": null, "electron_polaron_mass_m_e": null, "hole_frohlich_coupling": 19.0, "hole_polaron_binding_meV": null, "hole_polaron_mass_m_e": null, "mean_longitudinal_polar_phonon_meV": 57}, "structure": {"cell": {"a": 8.992, "c": 24.056}, "sites": [["Sr", "3a", 0, 0, 0], ["Zr", "6c", 0, 0, 0.1469], ["Zr", "6c", 0, 0, 0.3561], ["As", "18f", 0.0073, 0.287, 0.7477], ["O", "18f", 0.0131, 0.1811, 0.0862], ["O", "18f", 0.0019, 0.8111, 0.192], ["O", "18f", 0.0727, 0.2191, 0.4016], ["O", "18f", 0.0805, 0.216, 0.696]], "relaxed_in": "r²SCAN", "starting_structure": "a calculated one from the Materials Project"}, "ground_state": {"method": "r²SCAN", "program": "dft", "energy_above_hull_meV_per_atom": 0, "magnetic_order": "none"}, "notes_on_the_results": {"notes": ["ε∞ is 3.05 and ε₀ is 11.5, and 1/ε∞ − 1/ε₀, as a mean over directions, is 0.240. The longitudinal polar modes that screen most lie between 25 and 124 meV. One mean stands for them only roughly.", "Electrons, at a point near k = (0.69, −0.34, 0.06): the conductivity mass is 2.9, and α uses ⟨√m⟩² = 3.8. Summed over the polar modes, α is 7.54, and with a mean phonon of 59 meV the length √(ħ/2mω) is 4.1 Å. The polaron is bound by 527 meV, and its mass is 390. With the band's anisotropy, the coupling is taken to add to the polaron's mass as α = 10.37 would in a round band. By direction and band, the masses run from about 1.6 to 23 or more, so one mass stands for them only roughly. The polaron's binding and mass are unsure, since so strongly coupled a carrier may well trap itself and hop, which a large polaron's model doesn't describe. None of these numbers for the electrons counts as a value, since in r²SCAN another valley at the zone-boundary point k = (0, 0, 1.5), or a flat stretch of the band, lies within 0.05 eV of their edge, and the model leaves that out.", "Holes, at the zone-boundary point k = (0, 0.5, 1): the conductivity mass is 11, and α uses ⟨√m⟩² = 23. Summed over the polar modes, α is 18.99, and with a mean phonon of 58 meV the length √(ħ/2mω) is 1.7 Å. The polaron is bound by 2370 meV, and its mass is 65000. With the band's anisotropy, the coupling is taken to add to the polaron's mass as α = 23.78 would in a round band. By direction and band, the masses run from about 8.4 to 140 or more, so one mass stands for them only roughly. The polaron's binding and mass count as no value, since so strongly coupled a carrier may well trap itself and hop, which a large polaron's model doesn't describe."]}, "run_times": {"this_property": ["r²SCAN DFPT Γ-point phonons, permittivity and Born charges with their ground state (35 atoms, 16 k-points, further k-points of its own for the field's response): 83 s on 16 vCPUs (AMD EPYC).", "r²SCAN single point with band energies, 2 runs (35 atoms, 16 k-points): 74 s (bands at 393 k-points) and 76 s (bands at 189 k-points) on 16 vCPUs (AMD EPYC).", "r²SCAN single point with band energies, 3 runs (35 atoms, 16 k-points, bands at 3 k-points): 12 to 18 s each on 4 vCPUs (AMD EPYC), summing to 47 s.", "Together these used 65 vCPU-minutes."]}}